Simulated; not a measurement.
{"material": "amorphous W₅₅P₂₄Si₂₁", "nominal_atomic_percent": {"P": 24.0, "Si": 21.0, "W": 55.0}, "how_its_cells_were_made": "The learned potential PET-MAD-S 1.6 cooled 6 melts of about 100 atoms (starting temperature 2600 to 2700 K) at 28 to 30 K/ps, with its pressure corrected to DFT's, to 45% of their starting temperature, and then to 300 K in a few ps. VASP, in r²SCAN at one k-point, without spin, then relaxed each glass's atoms and volume at 0 K. So fast a quench leaves more disorder than a real glass has, and the composition may really crystallise or unmix.", "cell": "Number 5 of 5. One cell's values scatter about the glass's.", "atoms_in_the_cell": {"P": 24, "Si": 21, "W": 55}, "structure": {"method": "A learned potential's quench, relaxed in r²SCAN by VASP.", "cubic_cell_side_angstrom": 11.51, "positions_angstrom": {"P": [[1.45, 6.87, 8.77], [10.01, 8.69, 6.37], [10.17, 10.51, 3.36], [0.9, 10.35, 8.33], [8.98, 9.7, 8.72], [3.28, 11.46, 10.2], [10.04, 3.61, 10.64], [1.73, 10.77, 5.88], [9.65, 0.85, 9.12], [0.54, 0.21, 11.02], [4.2, 3.86, 7.53], [8.79, 2.66, 8.11], [2.05, 2.67, 4.41], [10.19, 2.6, 3.95], [4.74, 6.11, 5.23], [8.63, 0.0, 5.55], [11.23, 1.8, 6.66], [5.59, 4.07, 3.3], [4.1, 8.49, 1.04], [7.0, 8.7, 4.37], [1.16, 3.5, 9.04], [8.85, 0.77, 0.86], [7.56, 4.3, 6.25], [5.75, 4.9, 0.26]], "Si": [[10.2, 10.38, 11.43], [1.29, 7.03, 0.79], [9.34, 5.36, 2.64], [3.76, 9.49, 4.89], [6.65, 10.79, 3.31], [2.12, 7.36, 4.99], [1.66, 10.63, 3.1], [5.56, 2.8, 10.72], [5.05, 7.11, 8.53], [9.39, 5.66, 7.46], [2.48, 5.54, 3.03], [7.99, 8.8, 11.21], [7.15, 1.85, 5.48], [5.51, 10.74, 6.91], [7.11, 5.15, 9.48], [4.18, 9.54, 8.68], [7.81, 7.55, 6.9], [2.72, 3.74, 1.15], [8.79, 7.69, 1.77], [0.96, 8.94, 10.71], [11.38, 4.2, 7.07]], "W": [[4.51, 5.0, 9.66], [7.66, 0.49, 7.61], [0.72, 2.75, 11.43], [9.96, 4.94, 5.1], [8.03, 11.15, 10.41], [2.4, 8.73, 7.07], [3.31, 0.7, 4.8], [9.62, 2.95, 1.48], [4.22, 10.65, 2.66], [11.08, 8.42, 8.63], [6.46, 8.81, 1.71], [4.92, 1.65, 6.64], [3.86, 6.08, 1.0], [8.56, 7.12, 9.36], [6.79, 5.89, 2.18], [11.24, 0.59, 1.72], [0.56, 1.15, 8.85], [6.7, 9.14, 8.69], [8.55, 0.84, 3.28], [5.6, 0.53, 9.37], [0.05, 6.51, 3.32], [0.17, 6.79, 6.57], [0.52, 3.56, 2.83], [11.4, 9.08, 1.83], [10.35, 7.69, 11.31], [7.11, 6.16, 4.87], [11.0, 5.46, 9.34], [7.96, 3.61, 3.84], [0.19, 9.19, 4.71], [6.07, 7.22, 10.87], [5.54, 1.64, 3.52], [5.15, 9.98, 11.05], [4.91, 7.64, 3.4], [3.25, 7.71, 10.29], [3.08, 6.06, 7.0], [2.99, 0.1, 7.82], [6.43, 0.39, 1.0], [2.24, 1.46, 2.29], [11.19, 5.2, 0.82], [9.32, 7.55, 4.36], [1.46, 4.85, 5.23], [10.37, 10.94, 7.09], [3.42, 2.41, 9.4], [2.02, 2.6, 6.9], [8.0, 2.39, 10.5], [6.85, 3.01, 1.41], [8.59, 5.38, 0.06], [4.06, 1.28, 0.53], [5.41, 8.26, 6.34], [2.32, 10.44, 0.62], [2.07, 5.19, 10.59], [0.22, 0.67, 4.53], [4.04, 3.79, 5.14], [6.44, 3.12, 8.29], [2.34, 8.24, 2.72]]}}, "density": {"method": "The volume that VASP's r²SCAN gave after the learned potential's quench.", "known_error": "Against 31 measured amorphous metals it was 3% high on average, and its root-mean-square error in a change was 9%.", "g_per_cm3": 12.5}, "resistivity": {"method": "Calculated by the Kubo–Greenwood formula, in r²SCAN without spin, by our plane-wave PAW DFT code, at 500 eV on a shifted 3×3×3 mesh. The formula's delta function is broadened to a half-width of 0.1 eV at 1/e of its height. The conductivity is averaged over the axes. The structure is VASP's relaxed one, with no thermal motion, so the temperature enters only by the Fermi function. Spin–orbit coupling, localisation beyond the cell, and a real sample's impurities, voids and surfaces are left out.", "known_error": "It narrowly missed our bar on 93 measured amorphous metals with under 40% of Mn, Fe and Co. It was about 10% low on average, and the root-mean-square error of the logarithm was 26% (32% among films), against 53% for one constant. By a split made afterwards, the 71 that are based on transition metals give 21% against 28%, with 83% of clearly different pairs in the right order, where our bar is 85%. All ten that measure over 300 µΩ cm came out at 0.4 to 0.7 of that. Only one of the 93 held nitrogen, and none was a boride or phosphide of an early transition metal.", "cautions": ["Some of these results are doubtful; see the notes after them."], "at_300_k_microohm_cm": 219.0, "at_other_broadenings_microohm_cm": {"0.05 eV": 234.0, "0.2 eV": 206.0, "0.4 eV": 195.0}, "notes_on_the_results": {"cautions": ["In this cell, the program found no broadening at which the conductivity is level at 300 K.", "The ten checked alloys that were calculated at over 200 µΩ cm came out at 0.5 to 1.4 of their measured values, and mostly too low."]}}, "density_of_states": {"method": "Our sums over the same levels, in r²SCAN without spin, by our plane-wave PAW DFT code, each broadened by exp(−x²/s²) with s = 0.15 eV, and counting both spins.", "known_error": "It wasn't checked against measurements. A measured Sommerfeld coefficient is larger than the bare one, by the electrons' coupling to vibrations and spins.", "at_the_fermi_level_per_ev_and_atom": 0.46}, "run_times": ["r²SCAN ground state and Kubo–Greenwood sums in our DFT code (100 atoms): 164 s on 16 vCPUs (AMD EPYC)."]}